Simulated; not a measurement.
{"material": "amorphous As₄₀Te₃₉Se₂₁", "family": "infrared chalcogenide glasses", "design": {"base": "As", "second": "Te", "second_percent": 39, "third": "Se", "third_percent": 21, "fourth": null, "fourth_percent": 0}, "nominal_atomic_percent": {"As": 40.0, "Se": 21.0, "Te": 39.0}, "method": "One cell of this glass, which learned potentials quenched from the melt and DFT then relaxed. One cell's values scatter about the glass's. The melts were cooled under a load, which was chosen to bring six trial glasses near their measured densities. So fast a quench leaves more disorder than a real glass has, and the composition may really crystallise or unmix. The cells were relaxed in r²SCAN+rVV10 at one k-point, without spin, first by VASP and then more tightly by our DFT code, which moved this cell's atoms by up to 1.17 Å. The density, the neighbours, the spectrum and HSE06's levels are our DFT code's, of the cells as it left them. The moduli, the formation energy and any dielectric constant are VASP's, of the cells as VASP had left them. A cell counts as relaxed if no force is over 0.15 eV/Å. A learned potential proposes how the ions follow a strain or a field, and directions in which it slides are pinned. That can leave one cell's modulus a fifth too high. The moduli are Voigt's averages, an upper bound. Neighbours are counted within 0.4 Å of the sum of their covalent radii but not across four-membered rings, and their means are over the atoms. The mean bond length averages each kind of bond's median. The formation energy is from the elements' crystals and molecules, whose runs had their own cutoff and k-meshes, with no correction. The electrons' responses are plain r²SCAN's. The spectrum is our DFT code's, of independent electrons on a 2×2×2 mesh, with the empty bands raised by HSE06's shift. Tauc's line is fitted where α is 100,000 to 400,000 per cm. The index is at 1550 nm, from that spectrum alone. The index leaves out the defects' absorption, below the Tauc gap or under 0.25 eV in r²SCAN. From that cut up to the foot of the range of Tauc's fit, or to 0.2 eV above the cut if that is higher, ε₂ is capped by a curve of Tauc's form, (1 − cut/E)², which is scaled to meet the spectrum there, so that ε₂ falls to zero with no step. That shape is a choice. The cut, and the share of ε₂ that the cap keeps, are the whole glass's. A nearly gapless cell's index can be a fifth from the others'. In plain r²SCAN this cell's gap is 0.67 eV at Γ, but 0.59 eV on the spectrum's mesh, so a gap at Γ overstates its band gap.", "check_against_measurements": {"summary": "Against measurements on chalcogenide films and glasses, this method's mean error, and its root-mean-square error in a change, were: density 3% low and 4% (32 cases, and 1 with no value); Young's modulus 14% low and 20% (32 cases); index 7% high and 11% (18 cases); dielectric constant κ 4% high and 24% (8 cases, and 2 with no value); Tauc gap 22% low and 29% (27 cases). Over amorphous materials of all sorts, they were 1% high and 2% for 50 bond lengths, and 1% high and 13% for 53 coordination numbers. Between like materials the Tauc gap did no better than predicting no change. There were too few cases to judge dielectric constant κ. No formation energy or thermal conductivity was compared. The check didn't have the cap on the spectrum, or our DFT code's relaxation, spectra and levels, so the errors with those are untested.", "properties": {"density": {"bar": "met", "least_change_taken_as_resolved": "10%"}, "Young's modulus": {"bar": "missed, with an error in a change of 20%, against a bar of 13% and 44% for predicting no change", "least_change_taken_as_resolved": "22%"}, "refractive index": {"bar": "missed, with an error in a change of 11%, against a bar of 3.5% and 22% for predicting no change", "least_change_taken_as_resolved": "13%"}, "mean bond length": {"bar": "missed, with an error in a change of 2.7% among films, against a bar of 2% and 22% for predicting no change", "least_change_taken_as_resolved": "4%"}, "mean coordination number": {"bar": "missed, with an error in a change of 13% (15% among films), against a bar of 10% and 69% for predicting no change", "least_change_taken_as_resolved": "17%"}}, "failed": {"Tauc gap, between like materials": "an error in a change of 29%, against a bar of 9% and 24% for predicting no change"}}, "atoms_in_the_cell": {"As": 40, "Se": 21, "Te": 39}, "density_g_per_cm3": 5.073, "youngs_modulus_gpa": null, "mean_coordination": 2.44, "mean_bond_length_angstrom": 2.573, "formation_energy_ev_per_atom": 0.069, "refractive_index": null, "tauc_gap_ev": 0.983, "bulk_modulus_gpa": null, "shear_modulus_gpa": null, "hse06_gap_between_levels_at_gamma_ev": 0.966, "failures": ["It gave no response to a field. As VASP had left it, its gap in r²SCAN is under 0.25 eV on the spectrum's finer mesh, which is too narrow for a finite field, and its response is left out."], "structure_from_the_learned_potential": {"cubic_cell_side_angstrom": 14.582, "positions_angstrom": {"As": [[10.257, 2.421, 8.673], [13.522, 6.226, 6.377], [9.502, 8.831, 5.445], [4.712, 2.556, 0.542], [0.857, 8.141, 7.831], [8.857, 0.672, 13.478], [11.995, 1.367, 0.221], [9.375, 4.695, 11.374], [7.831, 11.045, 8.912], [2.374, 12.568, 2.902], [4.01, 3.477, 11.456], [6.715, 4.445, 3.3], [1.312, 13.588, 8.597], [7.225, 10.496, 2.355], [5.697, 13.43, 10.827], [5.892, 4.081, 5.692], [6.466, 3.881, 13.952], [13.904, 2.878, 3.324], [0.966, 4.927, 11.47], [12.719, 2.709, 11.351], [10.294, 12.008, 3.777], [4.89, 0.71, 13.488], [2.403, 6.909, 11.83], [13.063, 8.352, 0.0], [4.345, 12.036, 4.4], [6.599, 8.333, 3.377], [7.733, 2.671, 8.73], [6.152, 2.34, 12.035], [4.445, 9.786, 7.421], [13.324, 0.719, 2.189], [6.587, 10.245, 14.581], [0.872, 0.612, 0.95], [0.88, 9.048, 14.303], [13.945, 1.392, 7.056], [3.254, 3.513, 3.196], [1.576, 0.389, 6.525], [12.822, 9.643, 2.098], [0.251, 9.568, 5.828], [8.159, 12.94, 4.555], [4.154, 10.498, 0.542]], "Se": [[8.091, 3.603, 6.524], [4.799, 12.789, 8.687], [2.945, 3.273, 13.625], [4.538, 5.87, 11.432], [10.454, 14.052, 0.254], [10.702, 1.436, 10.853], [7.185, 9.534, 5.413], [0.595, 5.987, 4.664], [2.045, 6.908, 14.23], [14.146, 3.65, 8.028], [4.596, 5.468, 2.622], [4.082, 12.819, 1.133], [7.388, 4.712, 9.948], [2.99, 11.335, 6.243], [12.912, 12.035, 1.854], [12.821, 8.278, 5.343], [9.331, 7.032, 11.803], [10.431, 10.969, 5.978], [13.655, 14.509, 8.961], [2.175, 0.382, 3.048], [9.607, 10.285, 2.207]], "Te": [[14.526, 13.334, 5.133], [8.256, 13.086, 10.484], [13.79, 11.576, 7.156], [8.537, 6.363, 3.23], [10.298, 10.177, 9.288], [6.034, 6.314, 7.042], [4.027, 9.675, 3.12], [5.432, 14.56, 6.923], [3.781, 7.589, 6.075], [9.709, 14.358, 6.211], [4.712, 11.065, 11.578], [2.592, 9.519, 9.268], [1.726, 4.71, 8.92], [10.342, 1.663, 4.279], [13.52, 8.777, 9.469], [0.319, 11.255, 10.978], [2.106, 13.182, 12.235], [11.953, 4.576, 2.817], [11.077, 4.796, 9.334], [13.379, 6.433, 11.626], [2.572, 0.752, 10.208], [6.871, 13.821, 14.445], [5.747, 1.165, 3.766], [8.867, 6.93, 14.415], [1.069, 3.87, 1.633], [3.942, 2.161, 7.953], [6.223, 7.639, 14.416], [11.507, 9.5, 12.812], [13.636, 0.713, 12.842], [0.35, 12.602, 0.304], [6.742, 9.371, 10.627], [0.742, 8.942, 2.356], [9.604, 7.901, 7.941], [12.258, 4.418, 13.336], [8.687, 2.914, 0.343], [8.162, 0.415, 2.795], [2.153, 4.111, 5.54], [11.43, 4.794, 5.524], [12.441, 11.981, 12.182]]}}, "structure_relaxed_by_dft": {"cubic_cell_side_angstrom": 14.663, "positions_angstrom": {"As": [[10.166, 2.204, 8.869], [13.499, 6.186, 6.432], [9.754, 8.388, 5.378], [4.499, 2.618, 0.363], [1.044, 8.013, 7.895], [8.929, 1.376, 13.803], [12.222, 1.663, 0.338], [9.419, 4.913, 11.366], [7.974, 11.158, 8.906], [2.637, 12.618, 2.985], [4.054, 3.603, 11.366], [6.761, 3.992, 3.263], [1.148, 13.712, 8.82], [7.408, 10.551, 2.427], [5.916, 13.69, 10.726], [5.807, 4.186, 6.23], [6.184, 4.185, 14.045], [14.061, 2.838, 3.472], [0.674, 4.929, 11.464], [12.683, 2.797, 11.426], [10.452, 12.161, 3.673], [4.976, 0.838, 13.381], [2.199, 6.891, 11.74], [12.907, 8.437, 14.64], [4.608, 12.123, 4.468], [6.959, 8.153, 2.971], [7.669, 2.582, 8.956], [6.228, 2.589, 12.094], [4.59, 9.695, 7.325], [13.414, 0.715, 2.305], [6.734, 10.57, 0.056], [0.918, 0.485, 1.167], [0.674, 8.977, 14.325], [13.676, 1.17, 7.163], [3.194, 3.455, 3.229], [1.304, 0.449, 6.708], [12.919, 9.577, 2.192], [0.438, 9.456, 5.917], [8.643, 12.133, 5.376], [4.314, 10.711, 0.578]], "Se": [[7.998, 3.413, 6.718], [4.913, 13.09, 8.597], [2.793, 3.229, 13.423], [4.438, 6.008, 11.619], [10.475, 14.618, 0.276], [10.776, 1.297, 11.022], [7.396, 8.558, 5.345], [0.395, 5.945, 4.627], [1.734, 6.817, 14.115], [13.942, 3.499, 7.883], [4.813, 5.217, 2.564], [4.235, 13.037, 1.164], [7.294, 4.717, 10.0], [3.173, 11.327, 6.234], [13.149, 11.992, 2.062], [12.96, 8.348, 5.472], [9.572, 7.259, 11.398], [10.614, 10.75, 5.739], [13.487, 14.36, 9.082], [2.207, 0.347, 3.276], [9.728, 10.79, 1.865]], "Te": [[0.136, 13.265, 5.212], [8.458, 13.21, 10.458], [13.987, 11.47, 7.186], [8.98, 6.572, 2.451], [10.446, 10.269, 9.118], [5.185, 6.082, 7.978], [4.239, 9.843, 3.13], [5.601, 0.033, 6.697], [3.749, 7.524, 6.054], [9.746, 14.099, 6.783], [4.939, 11.322, 11.494], [2.7, 9.591, 9.171], [1.447, 4.295, 8.989], [10.218, 1.159, 4.657], [13.877, 8.878, 9.609], [0.393, 11.723, 11.207], [2.257, 13.483, 12.369], [11.989, 4.39, 2.914], [11.04, 4.616, 9.306], [13.235, 6.528, 11.392], [2.072, 0.917, 10.491], [7.135, 14.201, 14.123], [5.741, 1.515, 3.583], [8.941, 7.216, 14.164], [1.065, 3.915, 1.729], [4.315, 2.39, 7.496], [6.316, 8.02, 14.172], [11.603, 9.791, 12.824], [13.841, 1.033, 13.052], [0.479, 12.616, 0.525], [7.062, 9.624, 10.849], [0.716, 8.756, 2.273], [9.639, 7.911, 8.003], [12.02, 4.547, 13.273], [8.237, 3.419, 0.882], [8.189, 0.37, 2.994], [2.208, 4.292, 5.543], [11.359, 4.817, 5.554], [12.578, 12.306, 12.44]]}}, "structure_as_vasp_had_left_it": {"cubic_cell_side_angstrom": 14.631, "positions_angstrom": {"As": [[10.26, 2.331, 8.725], [13.544, 6.144, 6.468], [9.504, 8.766, 5.237], [4.581, 2.436, 0.509], [1.02, 7.991, 7.894], [9.003, 1.077, 13.652], [12.127, 1.521, 0.278], [9.338, 4.743, 11.387], [7.973, 11.058, 8.854], [2.542, 12.686, 3.0], [4.113, 3.476, 11.446], [6.753, 4.494, 3.468], [1.221, 13.506, 8.729], [7.287, 10.669, 2.312], [5.894, 13.584, 10.664], [5.732, 4.042, 6.128], [6.333, 3.938, 14.186], [14.022, 2.935, 3.415], [0.786, 4.879, 11.57], [12.743, 2.793, 11.388], [10.357, 12.099, 3.619], [5.008, 0.717, 13.385], [2.309, 6.852, 11.822], [12.939, 8.361, 0.078], [4.49, 12.168, 4.538], [6.57, 8.439, 3.145], [7.725, 2.525, 8.894], [6.291, 2.469, 12.146], [4.51, 9.732, 7.378], [13.383, 0.767, 2.283], [6.56, 10.474, 14.587], [0.915, 0.577, 1.115], [0.73, 8.976, 14.371], [13.754, 1.168, 7.262], [3.284, 3.481, 3.172], [1.344, 0.343, 6.653], [12.893, 9.653, 2.218], [0.365, 9.424, 5.907], [8.304, 12.988, 4.672], [4.169, 10.733, 0.57]], "Se": [[7.933, 3.245, 6.606], [4.894, 12.905, 8.577], [2.902, 3.191, 13.544], [4.498, 5.898, 11.551], [10.524, 14.305, 0.258], [10.882, 1.298, 10.832], [7.145, 9.204, 5.377], [0.516, 5.954, 4.688], [1.923, 6.878, 14.23], [14.06, 3.507, 7.969], [4.733, 5.41, 2.563], [4.227, 13.044, 1.226], [7.339, 4.685, 9.918], [3.037, 11.307, 6.262], [13.051, 12.059, 1.915], [12.873, 8.268, 5.541], [9.317, 7.116, 11.676], [10.524, 10.909, 5.739], [13.591, 14.299, 9.163], [2.126, 0.43, 3.293], [9.618, 10.52, 1.91]], "Te": [[14.622, 13.229, 5.177], [8.445, 13.148, 10.359], [13.915, 11.454, 7.21], [8.545, 6.335, 2.93], [10.427, 10.114, 9.136], [5.572, 6.164, 7.677], [4.099, 9.835, 3.163], [5.489, 14.536, 6.612], [3.737, 7.555, 6.069], [10.038, 14.32, 6.15], [4.884, 11.233, 11.47], [2.637, 9.565, 9.236], [1.54, 4.471, 9.051], [10.233, 1.747, 4.21], [13.805, 8.796, 9.637], [0.391, 11.582, 11.121], [2.254, 13.422, 12.279], [12.033, 4.589, 2.853], [11.095, 4.715, 9.407], [13.301, 6.473, 11.594], [2.284, 0.811, 10.312], [7.11, 13.965, 14.124], [5.686, 1.34, 3.627], [8.742, 7.079, 14.235], [1.112, 3.946, 1.697], [4.279, 2.227, 7.648], [6.115, 7.882, 14.296], [11.605, 9.626, 12.843], [13.779, 0.901, 12.978], [0.501, 12.657, 0.484], [6.993, 9.534, 10.774], [0.741, 8.902, 2.379], [9.666, 7.892, 7.748], [12.06, 4.458, 13.341], [8.52, 3.075, 0.777], [8.117, 0.373, 2.833], [2.245, 4.183, 5.532], [11.415, 4.762, 5.54], [12.548, 12.152, 12.395]]}}, "electronic_dielectric_constant": null, "notes_on_the_results": {"why_null": "Values of refractive_index that aren't known to be sound are left out. Values of youngs_modulus_gpa, bulk_modulus_gpa and shear_modulus_gpa that aren't known to be sound are left out."}, "run_times": ["melt and quench on a learned NEP in LAMMPS, and an anneal on PET-MAD-S 1.6, 6 runs (100 atoms): 1,107 to 1,363 s each on 4 vCPUs (AMD EPYC).", "r²SCAN+rVV10 relaxation in our DFT code, 6 runs (100 atoms): 104 to 523 s each on 8 vCPUs (AMD EPYC, Intel Xeon).", "r²SCAN optical spectrum and HSE06 levels in our DFT code, 6 runs (100 atoms): 280 to 514 s each on 16 vCPUs (Intel Xeon)."]}